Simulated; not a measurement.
{"formula": "PbTiO3", "space_group": "C2/c", "property": "point defect", "of": {"defect": "interstitial O"}, "method": {"name": "r²SCAN supercell at one k-point, searched from several starting structures in PBEsol, corrected for its size, and set against HSE06's band edges", "program": "VASP 6.6.1, with our DFT code for the band edges and the permittivity, and pydefect 0.10.1 for the correction"}, "notes": ["Charges from 0 to −2 were calculated, in a supercell of 60 atoms whose images lie 9.5 Å apart. There, at one mean-value k-point, away from Γ, VASP relaxed nine defect structures with PBEsol, and then, with r²SCAN, the best at each charge that the defect held. A relaxation stops, often at its first step in the second functional, once it is predicted to gain under 4 meV more in the first or 8 meV in the second, and that gain is counted. One that runs out of steps may have up to 50 meV left. The size correction (after Kumagai and Oba) uses a static permittivity of 22 to 56 by axis.", "Only its likeliest places were calculated, so a lower one may have been missed. Only the nearest neighbours are listed, so longer bonds may be left out. In such a compound of Pb and Ti, HSE06's gap may be too wide as well as too narrow, and the levels' depths err with it. The edges' error also passes into the formation energies of charged states, and of those with a shallow or localised carrier.", "The remaining notes are on the crystal's structure and ground state.", "In a wide-gap oxide of Ti, V, Nb, Ta, Mo or W, the gap in r²SCAN is typically 0 to 15% below the measured edge of absorption, by our tests."], "caution": "The crystal's structure or ground state is in some doubt; see the notes after the results.", "structure": {"cell": {"a": 10.282, "b": 11.968, "c": 5.163, "beta": 88.39}, "sites": [["Pb", "8f", 0.1973, 0.1523, 0.2499], ["Ti", "4e", 0, 0.4304, 0.25], ["Ti", "4e", 0, 0.6977, 0.25], ["O", "8f", 0.0962, 0.4388, 0.9158], ["O", "8f", 0.102, 0.323, 0.4198], ["O", "8f", 0.1381, 0.2159, 0.8516]], "relaxed_in": "r²SCAN", "starting_structure": "a calculated one from the Alexandria database"}, "values": {"host_band_gap_eV": 3.85, "stable_charges": [0, -2], "further_charges_may_be_stable": true, "transition_levels": [{"charges": "0/-2", "above_valence_band_eV": 1.79, "below_conduction_band_eV": 2.07}], "formation_energy_with_fermi_level_at_valence_band_top_eV": {"0": 1.51, "-2": 5.09}, "formation_energy_with_fermi_level_in_mid_gap_eV": 1.23, "growth_for_these_energies": {"favours_the_defect": "most", "chemical_potentials_from_elements_at_0_K_eV": {"O": -1.1}, "in_equilibrium_with": ["the phases into which the crystal would decompose, in its place", "O₂ gas at 1000 K and 1 bar"]}, "opposite_growth": {"chemical_potentials_from_elements_at_0_K_eV": {"O": -2.5}, "in_equilibrium_with": ["the phases into which the crystal would decompose, in its place", "elemental Pb", "solid PbO from the Materials Project"], "adds_to_formation_energy_eV": 1.4}}, "ground_state": {"method": "r²SCAN", "program": "our DFT code", "energy_above_hull_meV_per_atom": 44, "magnetic_order": "none"}, "notes_on_the_results": {"notes": ["Aligned by the mean electrostatic potential, HSE06's valence-band top lies 0.45 eV below r²SCAN's, and its conduction-band bottom 0.42 eV above r²SCAN's, whose gap is 2.99 eV with the supercell's settings. These values leave out spin–orbit coupling, which narrows the ground state's gap by 0.09 eV. Unless it is said below, a deep level stays put while those edges move, so its depth changes by that edge's shift.", "The level (0/−2) takes more than one electron at once (negative U), and there the charge −1 lies 0.16 eV higher with its hole self-trapped (and its self-interaction taken out).", "At a charge of −2, it has 2 Pb at 2.14 Å. At a charge of 0, it has 2 Pb at 2.01 to 2.26 Å, and one Pb atom has moved 1.1 Å towards it.", "These energies put the crystal 17 meV per atom above its competing phases of other formulas, which is within the functional's error, so it is taken as level with them, which narrows the chemical potentials' range or fixes them. From its element at 0 K, whatever else that would form, it costs 1.10 eV less.", "The following capture's numbers are only for information, and aren't settled, since one of its two states is never stable. At a charge of −1 the defect can capture an electron from the conduction-band bottom, which frees 2.22 eV. The atoms then move, by 4.3 amu^½ Å in mass-weighted distance, and give 0.69 eV to phonons, so the emission peaks at 1.53 eV. Of that relaxation, 0.31 eV is the correction for the cell's size, mostly for the ions' polarisation beyond it. The motion and its forces are only those within the cell. By the forces that set off that motion, the phonons' mean energy is 47 meV, and so the Huang–Rhys factor is 15. That makes the band 0.43 eV wide at half its height in the cold, and 0.50 eV at 300 K. The two states' parabolas cross 0.85 eV up, which is the classical barrier to capture without light. Any error in HSE06's gap passes into these energies. This capture is at the level (−1/−2), 1.63 eV above the valence-band top and 2.22 eV below the conduction-band bottom. That isn't among the levels above, since the state at a charge of −1 misses being stable by 0.16 eV where it comes nearest. In that state the hole traps itself. 35% of its orbital is on one O, with 32% in all on two Pb nearby. The O's 2 bonds to Pb, of 2.14 Å, change by between −0.02 and +0.05 Å.", "No run was made at a positive charge, since the search stops where PBEsol shows no level of the defect's own for more holes, so such a state isn't ruled out.", "With the Fermi level at the valence-band top, the formation energy is 3.46 eV at a charge of −1. By these runs that charge is never stable.", "O₂ is taken as no richer than at 1000 K and 1 bar, and all else is at 0 K. With the Fermi level less than 1.31 eV below the conduction-band bottom its energy is below zero, so it would form until it had pushed the Fermi level back.", "The remaining notes are on the crystal's structure and ground state.", "The crystal's relaxation moved far from the starting structure.", "The crystal lies 44 meV per atom above another structure of this formula, a measured one (COD 2107521) in space group P4mm."], "on_the_method": {"known_error": "This sort of defect wasn't checked systematically, but donors' levels deeper than 0.1 eV were 0.4 eV from measured ones on average, and anion vacancies' 0.6 eV; formation energies were 0.5 eV off for Schottky and Frenkel pairs, nearly all in halides, and a like calculation of neutral oxygen vacancies was 0.8 eV off."}}, "run_times": {"this_property": ["Our DFT code, r²SCAN single point (20 atoms, 30 k-points): 6 s on 4 vCPUs (AMD EPYC).", "Our DFT code, HSE06 single point with band energies (20 atoms, 16 k-points, bands at 3 k-points): 80 s on 16 vCPUs (Intel Xeon).", "Our DFT code, r²SCAN single point with band energies (20 atoms, 54 k-points, bands at 4 k-points): 16 s on 4 vCPUs (Intel Xeon).", "Our DFT code, r²SCAN DFPT Γ-point phonons, permittivity and Born charges with their ground state (20 atoms, 30 k-points, further k-points of its own for the field's response): 29 s on 16 vCPUs (AMD EPYC).", "pydefect, finite-size charge corrections, 11 runs: 2 to 4 s each on 4 vCPUs, summing to 26 s.", "Its runs, timed or not, include those on the perfect crystal, and any on an element, but not those behind its hull of competing phases."]}}